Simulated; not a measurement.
{"formula": "KSrVO4", "space_group": "Pnma", "property": "phonon spectrum", "method": {"name": "harmonic phonons by finite displacements in r²SCAN", "program": "Our DFT code for the forces and phonopy 4.13 for the interpolation, with our own scripts for the force constants and sums", "known_error": "In our tests of r²SCAN, 11 of 136 crystals with a measured structure had an imaginary mode, and in 7 crystals whose lowest mode was at 20i to 73i cm⁻¹, VASP's lay within 9 cm⁻¹ of it."}, "notes": ["The force constants are from frozen waves at 8 distinct wavevectors, on a superlattice that is at least 11 Å across.", "The LO–TO splitting is from Born charges and ε∞ found by perturbation theory in our DFT code with r²SCAN.", "The optical frequencies at Γ are without the shift of the longitudinal modes.", "The zone's boundary is listed only where a wave doubles the cell.", "The dispersion's lines are in the reciprocal axes of the conventional cell, and run from Γ up to the wave that doubles the primitive cell. A point with * is interpolated, which is least sure for the lowest branches, and can make a real mode imaginary. At ζ = 0 the longitudinal modes have their shift for that direction.", "A negative frequency is an imaginary one.", "Wavevectors q are in the reciprocal axes of the conventional cell.", "The remaining notes are on the crystal's structure and ground state.", "In a chromate or an alkali metal's vanadate, the gap in r²SCAN can be too wide, as four were by 15 to 23% in our tests."], "caution": "Some of these results are doubtful; see the notes after them.", "structure": {"cell": {"a": 7.437, "b": 5.815, "c": 9.974}, "sites": [["K", "4c", 0.1531, 0.25, 0.0782], ["Sr", "4c", -0.0007, 0.25, 0.699], ["V", "4c", 0.2234, 0.25, 0.4168], ["O", "4c", 0.3173, 0.25, 0.5742], ["O", "4c", 0.4977, 0.25, 0.0636], ["O", "8d", 0.213, 0.5076, 0.831]], "relaxed_in": "r²SCAN", "starting_structure": "a measured one from the Crystallography Open Database"}, "values": {"has_imaginary_modes": true, "most_imaginary_frequency_cm-1": -66, "most_imaginary_at": "Γ", "highest_frequency_cm-1": 932, "optical_frequencies_at_gamma_cm-1": [-66, 44, 52, 64, 72, 93, 95, 100, 105, 106, 110, 112, 116, 117, 122, 124, 124, 126, 130, 134, 135, 136, 142, 143, 144, 145, 148, 151, 165, 167, 167, 172, 173, 176, 182, 183, 185, 186, 187, 190, 192, 200, 204, 206, 207, 314, 325, 326, 338, 341, 345, 354, 358, 361, 369, 369, 380, 384, 385, 393, 393, 396, 401, 404, 410, 799, 807, 808, 810, 810, 811, 826, 831, 847, 859, 867, 877, 879, 889, 891, 906], "highest_longitudinal_frequency_at_gamma_cm-1": 932, "frequencies_at_zone_boundary_cm-1": {"q = (0, 0, 1/2)": [-53, -53, 48, 48, 54, 54, 91, 91, 93, 93, 105, 105, 110, 110, 116, 116, 117, 117, 119, 119, 127, 127, 131, 131, 132, 132, 147, 147, 153, 153, 157, 157, 165, 165, 170, 170, 172, 172, 178, 178, 186, 186, 201, 201, 202, 202, 236, 236, 321, 321, 337, 337, 342, 342, 354, 354, 364, 364, 380, 380, 387, 387, 388, 388, 396, 396, 409, 409, 808, 808, 809, 809, 810, 810, 839, 839, 864, 864, 879, 879, 886, 886, 910, 910], "q = (1/2, 0, 0)": [-49, -49, 61, 61, 64, 64, 74, 74, 100, 100, 103, 103, 110, 110, 116, 116, 116, 116, 126, 126, 133, 133, 135, 135, 144, 144, 157, 157, 158, 158, 159, 159, 164, 164, 174, 174, 176, 176, 178, 178, 182, 182, 187, 187, 197, 197, 220, 220, 319, 319, 335, 335, 340, 340, 358, 358, 363, 363, 375, 375, 389, 389, 391, 391, 393, 393, 401, 401, 803, 803, 807, 807, 810, 810, 847, 847, 857, 857, 872, 872, 893, 893, 917, 917], "q = (1/2, 0, 1/2)": [-34, -34, 51, 51, 75, 75, 78, 78, 89, 89, 107, 107, 117, 117, 121, 121, 124, 124, 127, 127, 129, 129, 137, 137, 143, 143, 158, 158, 159, 159, 159, 159, 163, 163, 170, 170, 173, 173, 176, 176, 177, 177, 185, 185, 206, 206, 208, 208, 325, 325, 332, 332, 343, 343, 357, 357, 363, 363, 380, 380, 381, 381, 390, 390, 396, 396, 399, 399, 808, 808, 809, 809, 810, 810, 842, 842, 863, 863, 869, 869, 896, 896, 912, 912], "q = (0, 1/2, 1/2)": [35, 35, 74, 74, 74, 74, 93, 93, 94, 94, 100, 100, 107, 107, 113, 113, 118, 118, 121, 121, 135, 135, 138, 138, 141, 141, 154, 154, 155, 155, 165, 165, 170, 170, 177, 177, 189, 189, 190, 190, 198, 198, 198, 198, 204, 204, 205, 205, 322, 322, 327, 327, 338, 338, 339, 339, 364, 364, 373, 373, 384, 384, 399, 399, 402, 402, 407, 407, 800, 800, 813, 813, 832, 832, 843, 843, 851, 851, 878, 878, 881, 881, 914, 914], "q = (0, 1/2, 0)": [46, 46, 54, 54, 93, 93, 95, 95, 99, 99, 102, 102, 109, 109, 112, 112, 123, 123, 126, 126, 129, 129, 133, 133, 142, 142, 150, 150, 154, 154, 168, 168, 174, 174, 176, 176, 186, 186, 190, 190, 195, 195, 198, 198, 201, 201, 203, 203, 326, 326, 331, 331, 338, 338, 338, 338, 366, 366, 371, 371, 382, 382, 392, 392, 401, 401, 408, 408, 804, 804, 813, 813, 837, 837, 838, 838, 850, 850, 876, 876, 884, 884, 912, 912], "q = (1/2, 1/2, 0)": [67, 67, 67, 67, 96, 96, 96, 96, 109, 109, 109, 109, 111, 111, 111, 111, 130, 130, 130, 130, 138, 138, 138, 138, 145, 145, 145, 145, 166, 166, 166, 166, 171, 171, 171, 171, 178, 178, 178, 178, 194, 194, 194, 194, 198, 198, 198, 198, 332, 332, 332, 332, 342, 342, 342, 342, 373, 373, 373, 373, 380, 380, 380, 380, 393, 393, 393, 393, 805, 805, 805, 805, 840, 840, 840, 840, 871, 871, 871, 871, 896, 896, 896, 896], "q = (1/2, 1/2, 1/2)": [73, 73, 73, 73, 85, 85, 85, 85, 104, 104, 104, 104, 111, 111, 111, 111, 123, 123, 123, 123, 140, 140, 140, 140, 151, 151, 151, 151, 166, 166, 166, 166, 170, 170, 170, 170, 185, 185, 185, 185, 191, 191, 191, 191, 200, 200, 200, 200, 327, 327, 327, 327, 340, 340, 340, 340, 375, 375, 375, 375, 384, 384, 384, 384, 394, 394, 394, 394, 805, 805, 805, 805, 838, 838, 838, 838, 870, 870, 870, 870, 897, 897, 897, 897]}, "dispersion_cm-1": {"(ζ, 0, 0)": {"ζ = 0": [-66, 0, 0, 0, 44, 52, 65, 72, 93, 95, 100, 105, 106, 110, 112, 116, 117, 122, 124, 124, 125, 130, 134, 135, 136, 143, 144, 144, 145, 148, 151, 165, 167, 167, 172, 173, 176, 182, 185, 186, 187, 190, 192, 196, 200, 204, 206, 256, 314, 325, 325, 338, 341, 345, 354, 358, 361, 369, 372, 380, 384, 385, 393, 393, 396, 404, 410, 410, 799, 807, 808, 810, 810, 811, 831, 847, 857, 859, 867, 877, 889, 891, 904, 932], "ζ = 1/4*": [-63, -3, 33, 35, 60, 62, 71, 79, 86, 96, 103, 105, 106, 109, 110, 114, 121, 122, 122, 126, 127, 134, 135, 141, 142, 142, 146, 148, 152, 153, 156, 164, 165, 166, 169, 173, 178, 180, 181, 181, 183, 184, 188, 197, 199, 200, 208, 245, 315, 322, 329, 336, 342, 347, 349, 362, 362, 366, 373, 379, 382, 387, 392, 392, 396, 399, 404, 407, 800, 807, 808, 808, 810, 810, 836, 852, 855, 858, 868, 877, 890, 899, 900, 928], "ζ = 1/2": [-49, -49, 61, 61, 64, 64, 74, 74, 100, 100, 103, 103, 110, 110, 116, 116, 116, 116, 126, 126, 133, 133, 135, 135, 144, 144, 157, 157, 158, 158, 159, 159, 164, 164, 174, 174, 176, 176, 178, 178, 182, 182, 187, 187, 197, 197, 220, 220, 319, 319, 335, 335, 340, 340, 358, 358, 363, 363, 375, 375, 389, 389, 391, 391, 393, 393, 401, 401, 803, 803, 807, 807, 810, 810, 847, 847, 857, 857, 872, 872, 893, 893, 917, 917]}, "(0, ζ, 0)": {"ζ = 0": [-66, 0, 0, 0, 52, 65, 71, 72, 93, 95, 100, 105, 106, 110, 112, 116, 117, 124, 124, 124, 125, 130, 134, 135, 142, 143, 144, 144, 145, 148, 151, 165, 167, 172, 173, 176, 182, 183, 185, 186, 187, 190, 192, 200, 204, 206, 207, 233, 314, 325, 326, 338, 341, 345, 354, 358, 361, 369, 371, 380, 384, 385, 393, 393, 396, 401, 404, 410, 799, 808, 810, 810, 811, 826, 831, 847, 859, 867, 877, 879, 889, 891, 906, 909], "ζ = 1/4*": [-21, 31, 38, 40, 71, 79, 83, 92, 93, 96, 104, 108, 110, 110, 113, 116, 117, 119, 122, 127, 128, 129, 132, 140, 141, 145, 148, 149, 149, 160, 161, 166, 167, 172, 174, 174, 177, 179, 182, 184, 187, 195, 195, 198, 202, 203, 206, 223, 323, 325, 328, 338, 340, 340, 346, 348, 367, 368, 368, 380, 382, 384, 390, 392, 395, 399, 404, 413, 800, 808, 810, 816, 818, 830, 835, 850, 852, 861, 877, 878, 885, 887, 908, 912], "ζ = 1/2": [46, 46, 54, 54, 93, 93, 95, 95, 99, 99, 102, 102, 109, 109, 112, 112, 123, 123, 126, 126, 129, 129, 133, 133, 142, 142, 150, 150, 154, 154, 168, 168, 174, 174, 176, 176, 186, 186, 190, 190, 195, 195, 198, 198, 201, 201, 203, 203, 326, 326, 331, 331, 338, 338, 338, 338, 366, 366, 371, 371, 382, 382, 392, 392, 401, 401, 408, 408, 804, 804, 813, 813, 837, 837, 838, 838, 850, 850, 876, 876, 884, 884, 912, 912]}, "(0, 0, ζ)": {"ζ = 0": [-66, 0, 0, 0, 44, 52, 65, 72, 94, 95, 100, 105, 106, 110, 112, 116, 117, 122, 124, 125, 129, 130, 134, 135, 136, 142, 143, 144, 145, 148, 156, 165, 167, 167, 172, 176, 177, 183, 185, 186, 187, 190, 192, 200, 203, 206, 207, 253, 314, 325, 325, 338, 341, 345, 354, 358, 361, 369, 369, 380, 384, 385, 393, 396, 396, 401, 404, 412, 799, 807, 808, 810, 810, 826, 831, 842, 859, 867, 877, 879, 887, 891, 906, 912], "ζ = 1/4*": [-63, -32, 25, 40, 47, 62, 66, 74, 99, 101, 101, 105, 109, 110, 113, 114, 117, 121, 122, 125, 125, 129, 130, 134, 139, 140, 140, 147, 148, 148, 159, 160, 163, 166, 171, 174, 174, 179, 180, 183, 184, 187, 200, 201, 202, 204, 218, 249, 316, 324, 329, 340, 342, 343, 354, 356, 362, 367, 374, 380, 385, 385, 391, 394, 395, 400, 405, 412, 802, 807, 808, 809, 810, 819, 835, 841, 860, 867, 878, 879, 887, 888, 907, 912], "ζ = 1/2": [-53, -53, 48, 48, 54, 54, 91, 91, 93, 93, 105, 105, 110, 110, 116, 116, 117, 117, 119, 119, 127, 127, 131, 131, 132, 132, 147, 147, 153, 153, 157, 157, 165, 165, 170, 170, 172, 172, 178, 178, 186, 186, 201, 201, 202, 202, 236, 236, 321, 321, 337, 337, 342, 342, 354, 354, 364, 364, 380, 380, 387, 387, 388, 388, 396, 396, 409, 409, 808, 808, 809, 809, 810, 810, 839, 839, 864, 864, 879, 879, 886, 886, 910, 910]}}, "density_of_states": {"bin_width_cm-1": 50, "percent_of_modes": [2, 8, 21, 21, 3, 0, 9, 13, 2, 0, 0, 0, 0, 0, 0, 0, 9, 7, 2], "percent_imaginary": 0.7}, "mean_frequency_cm-1": null, "zero_point_energy_meV_per_atom": null, "vibrational_entropy_J_per_K_mol_atoms": null, "isochoric_heat_capacity_J_per_K_mol_atoms": null}, "ground_state": {"method": "r²SCAN", "program": "our DFT code", "energy_above_hull_meV_per_atom": 0, "magnetic_order": "none"}, "notes_on_the_results": {"notes": ["There are imaginary modes at 4 of the 8 wavevectors that were calculated. The lowest calculated mode is 66i cm⁻¹ at Γ. It has 65% of its kinetic energy on O and 24% on Sr, and moves the atoms mostly along b. O moves furthest. So the crystal would distort at 0 K, unless zero-point motion prevents it. Heat can make such a structure stable, which harmonic phonons can't show.", "The sums over the modes don't count as values, since they need every mode to be real. With every imaginary mode, which is 0.7% of all, taken as a real one of the same size, the sums over the zone give a mean frequency of 328 cm⁻¹, a zero-point energy of 61.0 meV per atom, and at 298 K an entropy of 25.1 and a heat capacity of 19.7 J/(K·mol of atoms). The lowest gap in the spectrum runs from 256 to 314 cm⁻¹."]}, "run_times": {"this_property": ["Our DFT code, r²SCAN single point (28 atoms, 32 k-points): 33 s on 4 vCPUs (AMD EPYC).", "Our DFT code, r²SCAN single point, 109 runs: from 11 s to 40 s (both of those: 28 atoms, 32 k-points) on 16 vCPUs (AMD EPYC), summing to 39 min.", "Our DFT code, r²SCAN DFPT permittivity and Born charges with their ground state (28 atoms, 24 k-points, further k-points of its own for the field's response): 1.9 min on 4 vCPUs (Intel Xeon Platinum 8259CL).", "phonopy, phonon spectrum and thermal properties from given force constants (28 atoms): 12 s on 4 vCPUs (Intel Xeon).", "phonopy, phonon density of states from given force constants (28 atoms): 2 s on 4 vCPUs (Intel Xeon).", "phonopy, phonon dispersion from given force constants (28 atoms): 2 s on 4 vCPUs (Intel Xeon).", "Together these used 11 vCPU-hours."]}}